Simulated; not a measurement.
{"material": "amorphous Si₆₆Mg₃₄ oxynitride with 52% N", "family": "silicate glasses and oxynitrides", "design": {"base": "Si", "second": "Mg", "second_percent": 34, "third": null, "third_percent": 0, "fourth": null, "fourth_percent": 0, "nitrogen": 52}, "nominal_atomic_percent": {"Mg": 14.67, "N": 29.56, "O": 27.29, "Si": 28.48}, "method": "One cell of this glass, which learned potentials quenched from the melt and DFT then relaxed. One cell's values scatter about the glass's. Springs kept the hot anions from pairing. So fast a quench leaves more disorder than a real glass has, and the composition may really crystallise or unmix. VASP then calculated the cells in r²SCAN+rVV10 at one k-point, without spin. A cell counts as relaxed if no force is over 0.15 eV/Å. A learned potential proposes how the ions follow a strain or a field, and directions in which it slides are pinned. That can leave one cell's modulus a fifth too high. The moduli are Voigt's averages, an upper bound. Neighbours are counted within 1.32 times the cation's usual distance to its three nearest anions, and their means are over the cations. The mean bond length averages each kind of bond's median. The formation energy is from the elements' crystals and molecules, whose runs had their own cutoff and k-meshes, with no correction. The electrons' responses are plain r²SCAN's. The spectrum is of independent electrons on a finer mesh, with the empty bands raised by HSE06's shift. Tauc's line is fitted where α is 30,000 to 200,000 per cm, and no gap is given where it ends well below the cells' lowest transitions. The index is at 633 nm, from ε∞ in a finite field, with that spectrum's dispersion.", "check_against_measurements": {"summary": "Against measurements on dense films and bulk glasses of oxides and oxynitrides, this method's mean error, and its root-mean-square error in a change, were: density 1% low and 5% (45 cases); Young's modulus 18% low and 21% (29 cases); index 1% high and 3% (34 cases); dielectric constant κ 3% low and 37% (76 cases); Tauc gap 13% low and 23% (31 cases, and 1 with no value). Over amorphous materials of all sorts, they were 1% high and 2% for 50 bond lengths, and 1% high and 13% for 53 coordination numbers. No formation energy or thermal conductivity was compared.", "properties": {"density": {"bar": "met", "least_change_taken_as_resolved": "12%"}, "Young's modulus": {"bar": "missed, with an error in a change of 21% (23% among films), against a bar of 11% and 64% for predicting no change", "least_change_taken_as_resolved": "26%"}, "refractive index": {"bar": "missed, with an error in a change of 4.1% among films, against a bar of 3.5% and 19% for predicting no change", "least_change_taken_as_resolved": "7%"}, "dielectric constant κ": {"bar": "missed, with an error in a change of 37% (45% among films), against a bar of 15% and 90% for predicting no change", "least_change_taken_as_resolved": "57%"}, "Tauc gap": {"bar": "missed, with an error in a change of 23%, against a bar of 9% and 39% for predicting no change", "least_change_taken_as_resolved": "26%"}, "mean bond length": {"bar": "missed, with an error in a change of 2.7% among films, against a bar of 2% and 22% for predicting no change", "least_change_taken_as_resolved": "4%"}, "mean coordination number": {"bar": "missed, with an error in a change of 13% (15% among films), against a bar of 10% and 69% for predicting no change", "least_change_taken_as_resolved": "17%"}}}, "atoms_in_the_cell": {"Mg": 15, "N": 30, "O": 28, "Si": 29}, "density_g_per_cm3": 2.959, "youngs_modulus_gpa": 151.233, "mean_coordination": 4.523, "mean_bond_length_angstrom": 1.892, "formation_energy_ev_per_atom": -1.972, "static_dielectric_constant": 9.398, "refractive_index": 1.831, "tauc_gap_ev": 5.148, "bulk_modulus_gpa": 99.183, "shear_modulus_gpa": 60.694, "electronic_dielectric_constant": 3.277, "hse06_gap_between_levels_at_gamma_ev": 4.263, "failures": [], "structure_from_the_learned_potential": {"cubic_cell_side_angstrom": 10.487, "positions_angstrom": {"Mg": [[8.258, 4.989, 5.087], [3.44, 7.54, 9.125], [6.569, 9.52, 8.456], [3.34, 5.868, 4.807], [4.787, 4.629, 6.953], [8.288, 1.505, 3.662], [5.026, 10.193, 5.461], [0.26, 3.787, 4.034], [3.468, 3.424, 9.663], [0.633, 1.127, 1.098], [6.016, 6.589, 2.353], [5.989, 1.853, 9.671], [7.768, 7.27, 10.362], [1.781, 3.895, 6.948], [2.875, 0.171, 2.687]], "N": [[6.759, 3.769, 6.329], [0.842, 10.077, 3.239], [5.738, 0.73, 1.316], [1.874, 10.41, 8.831], [6.208, 3.874, 9.053], [7.483, 0.521, 9.88], [6.061, 8.146, 4.126], [10.04, 4.224, 6.336], [4.596, 1.754, 5.576], [0.868, 4.744, 8.764], [7.68, 7.038, 5.794], [8.38, 5.397, 8.085], [1.042, 7.703, 4.851], [9.678, 1.516, 5.508], [9.154, 8.044, 3.211], [8.554, 2.584, 8.096], [0.747, 1.993, 7.4], [1.313, 10.181, 5.984], [10.197, 6.922, 7.251], [7.097, 0.941, 5.286], [3.373, 9.327, 4.379], [1.005, 6.928, 2.225], [3.89, 6.708, 2.932], [2.513, 4.733, 0.9], [4.437, 9.32, 9.818], [8.747, 0.266, 2.107], [1.812, 7.149, 10.241], [1.862, 2.478, 5.004], [6.807, 8.838, 0.937], [3.643, 2.404, 2.822]], "O": [[6.202, 6.005, 0.475], [6.441, 2.708, 2.959], [7.631, 3.915, 1.006], [4.861, 6.443, 6.128], [2.581, 0.364, 0.839], [3.543, 3.08, 7.62], [3.461, 5.472, 9.017], [4.045, 4.16, 5.09], [8.658, 9.415, 5.238], [2.155, 4.751, 3.294], [7.08, 5.296, 3.307], [0.924, 2.691, 2.246], [4.273, 9.159, 2.045], [5.881, 1.47, 7.602], [9.548, 6.748, 0.221], [7.731, 7.951, 8.48], [2.312, 8.128, 7.323], [1.762, 2.381, 10.0], [10.468, 9.072, 0.949], [8.595, 0.015, 7.6], [10.108, 1.052, 9.716], [5.811, 8.874, 6.722], [9.914, 5.597, 4.098], [3.723, 0.004, 7.122], [2.056, 5.748, 6.293], [8.81, 3.357, 3.461], [5.111, 3.353, 0.754], [4.096, 1.398, 9.263]], "Si": [[2.29, 3.508, 2.137], [8.471, 7.008, 7.404], [3.232, 0.076, 9.888], [5.198, 2.222, 2.007], [7.953, 8.188, 4.44], [8.685, 1.069, 8.897], [2.247, 9.77, 7.319], [4.213, 1.579, 7.427], [8.494, 0.329, 5.992], [9.735, 2.691, 6.864], [1.613, 9.28, 4.53], [7.456, 3.957, 7.919], [7.455, 10.457, 1.026], [1.049, 1.437, 8.948], [10.109, 5.236, 7.788], [0.016, 6.978, 3.615], [4.316, 8.291, 3.423], [0.404, 7.472, 0.656], [0.929, 1.32, 5.777], [9.895, 9.498, 2.451], [6.238, 2.168, 6.032], [1.203, 7.106, 6.455], [3.514, 2.717, 4.646], [5.977, 7.534, 5.832], [6.327, 4.44, 0.127], [2.456, 6.035, 2.139], [7.561, 3.932, 2.635], [1.955, 5.52, 9.783], [5.265, 9.522, 0.814]]}}, "structure_relaxed_by_dft": {"cubic_cell_side_angstrom": 10.474, "positions_angstrom": {"Mg": [[8.254, 4.977, 5.092], [3.444, 7.518, 9.097], [6.543, 9.522, 8.432], [3.321, 5.851, 4.789], [4.771, 4.628, 6.915], [8.273, 1.505, 3.664], [5.009, 10.182, 5.457], [0.27, 3.796, 4.017], [3.493, 3.429, 9.641], [0.625, 1.141, 1.1], [6.017, 6.587, 2.356], [5.983, 1.841, 9.66], [7.751, 7.268, 10.353], [1.774, 3.887, 6.954], [2.866, 0.166, 2.683]], "N": [[6.744, 3.764, 6.323], [0.842, 10.067, 3.236], [5.733, 0.729, 1.313], [1.865, 10.397, 8.823], [6.196, 3.855, 9.053], [7.48, 0.51, 9.868], [6.05, 8.136, 4.117], [10.027, 4.223, 6.336], [4.595, 1.747, 5.568], [0.864, 4.725, 8.753], [7.664, 7.03, 5.789], [8.355, 5.392, 8.075], [1.045, 7.684, 4.842], [9.673, 1.513, 5.497], [9.143, 8.037, 3.2], [8.543, 2.58, 8.091], [0.749, 1.99, 7.393], [1.303, 10.163, 5.979], [10.178, 6.918, 7.253], [7.097, 0.928, 5.282], [3.364, 9.311, 4.376], [0.998, 6.922, 2.211], [3.886, 6.7, 2.921], [2.503, 4.733, 0.896], [4.432, 9.3, 9.8], [8.74, 0.277, 2.11], [1.804, 7.139, 10.214], [1.867, 2.478, 4.998], [6.798, 8.822, 0.951], [3.638, 2.409, 2.81]], "O": [[6.198, 5.998, 0.481], [6.439, 2.697, 2.964], [7.631, 3.902, 1.014], [4.84, 6.446, 6.12], [2.576, 0.363, 0.84], [3.542, 3.075, 7.601], [3.461, 5.459, 8.997], [4.055, 4.157, 5.066], [8.661, 9.385, 5.25], [2.139, 4.751, 3.292], [7.077, 5.297, 3.309], [0.914, 2.697, 2.245], [4.265, 9.157, 2.046], [5.881, 1.449, 7.594], [9.529, 6.745, 0.203], [7.69, 7.944, 8.473], [2.311, 8.113, 7.312], [1.784, 2.389, 9.994], [10.448, 9.07, 0.94], [8.617, 0.013, 7.592], [10.103, 1.071, 9.717], [5.797, 8.873, 6.709], [9.898, 5.594, 4.101], [3.708, 0.002, 7.105], [2.054, 5.731, 6.286], [8.805, 3.354, 3.476], [5.108, 3.354, 0.763], [4.096, 1.394, 9.25]], "Si": [[2.285, 3.508, 2.128], [8.452, 7.004, 7.404], [3.224, 0.071, 9.875], [5.191, 2.215, 2.008], [7.946, 8.173, 4.433], [8.681, 1.065, 8.89], [2.235, 9.757, 7.312], [4.21, 1.573, 7.414], [8.499, 0.322, 5.984], [9.719, 2.69, 6.856], [1.609, 9.265, 4.526], [7.439, 3.947, 7.91], [7.452, 10.439, 1.03], [1.058, 1.448, 8.943], [10.087, 5.231, 7.79], [0.016, 6.97, 3.603], [4.31, 8.281, 3.419], [0.4, 7.469, 0.643], [0.935, 1.318, 5.766], [9.882, 9.491, 2.446], [6.238, 2.159, 6.02], [1.196, 7.09, 6.449], [3.515, 2.713, 4.636], [5.966, 7.528, 5.824], [6.328, 4.431, 0.134], [2.452, 6.037, 2.125], [7.557, 3.924, 2.645], [1.949, 5.511, 9.765], [5.257, 9.505, 0.812]]}}, "run_times": ["melt and quench on the learned potential PET-MAD-S 1.6 (with VASP's single points, to correct its pressure), 6 runs (100 to 102 atoms): 5,086 to 6,679 s each on 4 vCPUs (AMD EPYC).", "r²SCAN+rVV10 relaxation in VASP, 6 runs (100 to 102 atoms): 227 to 506 s each on 16 vCPUs (AMD EPYC, Intel Xeon).", "r²SCAN response to a field in VASP, 4 runs (100 to 102 atoms): 449 to 1,122 s each on 16 vCPUs (AMD EPYC, Intel Xeon).", "r²SCAN+rVV10 force constants in VASP, 4 runs (100 to 102 atoms): 356 to 577 s each on 16 vCPUs (AMD EPYC).", "r²SCAN+rVV10 elastic constants in VASP, 6 runs (100 to 102 atoms): 601 to 1,084 s each on 16 vCPUs (AMD EPYC, Intel Xeon).", "HSE06 levels in VASP, 4 runs (100 to 102 atoms): 115 to 190 s each on 16 vCPUs (AMD EPYC).", "r²SCAN optical spectrum in VASP, 4 runs (100 to 102 atoms): 376 to 734 s each on 16 vCPUs (AMD EPYC)."]}